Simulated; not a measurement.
{"series": "Al(C2H5)(MeCp)* (MeCp is methylcyclopentadienyl, C6H7), on the clean faces of conductors", "what_changes": "the face", "about": "These values are gathered from the members' own records, and the series may have further members that aren't given here. A pair of members is compared in the methods that have both. The methods disagree on it if two put it in opposite orders, each by more than any stated margin, and it's otherwise too close to tell if one is within that margin. Signs are counted likewise. A percentage is null where the mean size is within the margin. Agreement between methods doesn't show that they're right.", "quantities": [{"quantity": "the energy of Al(solid) + 8 CH4(g) → Al(C2H5)(MeCp)* + 10 H2(g), in eV", "methods_and_checks": ["Plane-wave PAW DFT. rev-vdW-DF2 made the structures and vibrations, from starts that learned potentials proposed, and r²SCAN+rVV10, optB88-vdW and RPBE are single points on those structures. optB88-vdW is close kin to rev-vdW-DF2, so their agreement shows little, and RPBE has no dispersion, so it binds large fragments too weakly. A star marks what is adsorbed. Each fragment is alone in its cell on a clean face, where a film that grows is crowded and rough. Energies are electronic, with no zero-point energy unless they say so. Against 9 binding energies of H, O and small molecules on Ru, Rh and Ir, derived from measurements, the mean absolute error was 0.33 eV (29% of the mean size) in rev-vdW-DF2, 0.49 (43%) in r²SCAN+rVV10, 0.33 (29%) in optB88-vdW and 0.29 (25%) in RPBE. In rev-vdW-DF2, all of them were too strong. RPBE's error is mostly that of NH₃ and two alkanes, which it binds too weakly or not at all. In rev-vdW-DF2, 7 differences between them of over 0.2 eV (0.61 on average) were 25% off, and 100% had the right sign. So rev-vdW-DF2 missed our pass mark (0.2 eV and 25%, with differences under 50% off and 85% right in sign). Trends between faces are barely tested. No measured case had a halogen, a precursor or a large ligand, or was on Mo or a compound. In all 26 whole reactions that were checked against tabulated enthalpies (of metal halides, carbonyls and RuO₄), all four methods put the way from the gaseous precursor to the film too far uphill, by a mean 1.6 to 1.9 eV a molecule (47% to 57% of the mean size). Their spread doesn't show this error, and how it's shared among the steps is unknown."], "members": [{"member": "Al₃Sc(111)", "rev-vdW-DF2": 6.46, "r²SCAN+rVV10": 7.44, "optB88-vdW": 6.24, "RPBE": 8.78}, {"member": "D0₂₃-ZrAl₃(110)", "note": "In DFT 1 of its 5 starts didn't stay whole, and the lowest of those became Al(C2H5)* + (MeCp)*, so this minimum may be a high and short-lived one, whose energy is no guide to how strongly the face binds it.", "rev-vdW-DF2": 6.37, "r²SCAN+rVV10": 7.33, "optB88-vdW": 6.23, "RPBE": 8.57}], "agreement": {"margin": 0.05, "all methods but RPBE": {"on_each_member's_sign": {"agree": 2, "disagree": 0}, "on_each_pair's_order": {"agree": 0, "disagree": 0, "too_close_to_tell": 1}}, "all methods": {"on_each_member's_sign": {"agree": 2, "disagree": 0}, "on_each_pair's_order": {"agree": 0, "disagree": 0, "too_close_to_tell": 1}}, "r²SCAN+rVV10 against rev-vdW-DF2": {"on_each_member's_sign": {"agree": 2, "disagree": 0}, "on_each_pair's_order": {"agree": 1, "disagree": 0}, "mean_difference": 0.97, "mean_absolute_difference_as_percent_of_the_mean_size": 15.1, "mean_absolute_difference_in_changes_between_members_as_percent_of_their_mean_size": 22.2}, "optB88-vdW against rev-vdW-DF2": {"on_each_member's_sign": {"agree": 2, "disagree": 0}, "on_each_pair's_order": {"agree": 0, "disagree": 0, "too_close_to_tell": 1}, "mean_difference": -0.18, "mean_absolute_difference_as_percent_of_the_mean_size": 2.8, "mean_absolute_difference_in_changes_between_members_as_percent_of_their_mean_size": 88.9}, "RPBE against rev-vdW-DF2": {"on_each_member's_sign": {"agree": 2, "disagree": 0}, "on_each_pair's_order": {"agree": 1, "disagree": 0}, "mean_difference": 2.26, "mean_absolute_difference_as_percent_of_the_mean_size": 35.2, "mean_absolute_difference_in_changes_between_members_as_percent_of_their_mean_size": 133.3}}}]}